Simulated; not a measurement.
{"formula": "Rb2NpI6", "space_group": "R-3", "property": "band gap", "method": {"name": "HSE06, without phonons or spin–orbit coupling", "program": "dft", "known_error": "We have no test on such magnets, and in our tests on four magnetic dioxides of actinides HSE06 missed the measured gap by 0.3 eV on average."}, "notes": ["Whether the gap is direct is judged in the zone of the magnetic cell, which is twice as large as the crystal's primitive cell and folds its bands.", "Spin–orbit coupling, which is left out, splits a partly filled f shell, and may change this gap markedly.", "The remaining notes are on the crystal's structure and ground state.", "A partly filled 5f shell has several states in r²SCAN, and a calculation can end in one that is up to 0.1 eV per atom above the lowest, with another gap and another ranking of the magnetic orders.", "The ground state's moments on neptunium are the spins alone, without the orbital moments that spin–orbit coupling brings. The real moments on neptunium, and their order, may be quite different, or they may vanish.", "r²SCAN puts the filled 5f levels of neptunium too high and the empty ones too low, so the real gap may be much wider than r²SCAN's, as it was by 1.5 to 2 eV in our tests of three dioxides.", "r²SCAN+rVV10 can choose the wrong magnetic order, or give one to a crystal that really has none."], "caution": "The crystal's structure or ground state is in some doubt; see the notes after the results.", "values": {"band_gap_eV": 2.22, "gap_type": "indirect", "least_direct_gap_eV": 2.28, "band_gap_with_spin_orbit_eV": null}, "structure": {"cell": {"a": 8.354, "c": 19.817}, "sites": [["Rb", "6c", 0, 0, 0.2553], ["Np", "3a", 0, 0, 0], ["I", "18f", 0.1087, 0.3336, 0.0855]], "relaxed_in": "r²SCAN+rVV10", "starting_structure": "a calculated one, made by putting other elements into a structure from the Materials Project or the Crystallography Open Database and relaxing it with the learned potential PET-OMat"}, "ground_state": {"method": "r²SCAN+rVV10", "program": "dft", "energy_above_hull_meV_per_atom": 9, "band_gap_eV": 1.44, "band_gap_with_spin_orbit_eV": 1.27, "magnetic_order": "antiferromagnetic"}, "notes_on_the_results": {"notes": ["HSE06 with spin–orbit coupling isn't set up here for magnets. The change that the coupling makes in r²SCAN+rVV10 would leave a gap of 2.06 eV, but what it does to this partly filled shell there needn't hold in HSE06.", "The remaining notes are on the crystal's structure and ground state.", "The crystal's relaxation moved far from the starting structure.", "The crystal's strongest bonds, judged by their lengths, formed layers before its relaxation, and now form a three-dimensional network.", "The crystal lies 9 meV per atom above another structure of this formula, one from Alexandria in space group P2_1/c.", "The ground state's band edges weren't searched for again with spin–orbit coupling, so its gap with that may be too wide."]}, "run_times": {"this_property": ["HSE06 single point with band energies, 2 runs (18 atoms, 12 k-points, bands at 8 k-points, spin-polarised): 16 to 17 min each on 32 vCPUs (AMD EPYC).", "PBEsol+U single point, 2 runs (18 atoms, 4 k-points, spin-polarised): 42 s to 8.4 min each on 4 vCPUs (AMD EPYC).", "PBEsol+U search for the lowest filling of the orbitals (18 atoms, 4 k-points, spin-polarised, light settings): 6.2 min on 4 vCPUs (AMD EPYC).", "Together these used 19 vCPU-hours."]}}